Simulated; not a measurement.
{"formula": "Hf2Mn3Ge", "space_group": "R-3m", "property": "electric field gradients and quadrupole couplings", "method": {"name": "r²SCAN", "program": "dft", "known_error": "In our tests on 74 crystals, none a known magnet or with a U, 83 quadrupole couplings lay typically 10% from the measured ones, but small ones can be far off, and in four salts with nearly degenerate d orbitals Fe's Mössbauer splittings were mostly 1.6 to 3 times too large."}, "notes": ["The gradients are for atoms at rest. Vzz is the tensor's principal value of largest size. A coupling is the size of eQVzz/h, for the isotope's tabulated quadrupole moment Q (Stone, IAEA, INDC(NDS)-0833, 2021).", "Spin–orbit coupling is left out, which can move the gradients at and beside Hf. In our tests it moved some heavy elements' by next to nothing, and Bi's in Bi₂Se₃ by over half.", "The remaining notes are on the crystal's structure and ground state.", "r²SCAN can give a metal moments that are too large, or that the real one lacks, and can choose the wrong order.", "r²SCAN's large moments on Mn made several metals' volumes over 5% too large in our tests."], "caution": "Some of these results are doubtful; see the notes after them.", "structure": {"cell": {"a": 5.079, "c": 12.687}, "sites": [["Hf", "6c", 0, 0, 0.377], ["Mn", "9d", 0.5, 0, 0.5], ["Ge", "3a", 0, 0, 0]], "relaxed_in": "r²SCAN", "starting_structure": "a calculated one from the Alexandria database"}, "values": {"sites": {"Hf": {"Vzz_1e21_V_per_m2": -8.88, "asymmetry": 0.14, "isotope": "177Hf", "quadrupole_coupling_size_MHz": 724, "highest_NQR_line_MHz": 155}, "Mn": {"Vzz_1e21_V_per_m2": -3.33, "asymmetry": 0.7, "isotope": "55Mn", "quadrupole_coupling_size_MHz": 26.5, "highest_NQR_line_MHz": 7.37}, "Ge": {"Vzz_1e21_V_per_m2": 3.38, "asymmetry": 0.86, "isotope": "73Ge", "quadrupole_coupling_size_MHz": 16.0, "highest_NQR_line_MHz": 2.5}}}, "ground_state": {"method": "r²SCAN", "program": "dft", "energy_above_hull_meV_per_atom": 91, "magnetic_order": "ferrimagnetic"}, "notes_on_the_results": {"notes": ["By Löwdin's projections, Mn's d orbitals hold 5.72 electrons, and dxy + dx²−y² − (dxz + dyz)/2 − dz² is −0.12, with z along the axis of Vzz. These counts move charge from anions to cations, so they compare only between sites with like neighbours, and to about 0.03 electron. A positive imbalance makes Vzz more positive, but uneven p orbitals, which aren't counted, often outweigh it.", "At Hf and Ge, a coarser mesh of k-points may change the gradient by up to a quarter, or by 0.04 × 10²¹ V/m² where it is small.", "The gradients are those of the magnetic state, whose order, uneven filling of the orbitals or slight distortion can give a site a gradient or an asymmetry that the structure's symmetry forbids. Where it makes a site's atoms differ, the largest is given. Vzz runs from −3.33 to +2.62 at Mn. An NQR line leaves out the hyperfine field of that order, which would split it.", "Where the asymmetry is near 1, Vzz's sign and axis say little.", "The remaining notes are on the crystal's structure and ground state.", "Another structure of this formula, one from Alexandria in space group P6_3/mmc, lies 41 meV per atom below the crystal.", "A non-collinear magnetic order, of which none was calculated, is likely to be lower.", "In its magnetic order, a distortion strains the crystal by up to 1.7% and shifts atoms by up to 0.02 Å, which is averaged out in the structure that is given."]}, "run_times": {"this_property": ["r²SCAN single point with electric field gradients, 2 runs (6 atoms, spin-polarised): 2.1 min (1,960 k-points) and 3.0 min (16×16×16 k-mesh) on 16 vCPUs (Intel Xeon).", "r²SCAN single point (6 atoms, 945 k-points, spin-polarised): 73 s on 16 vCPUs (Intel Xeon).", "Together these used 1.7 vCPU-hours."]}}